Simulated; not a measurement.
{"property": "capture of carriers at a defect's level", "host": "Hf₀.₅Zr₀.₅O₂ in hafnia's polar orthorhombic form, with Hf and Zr in alternate (001) planes", "formula": "HfZrO4", "space_group": "Pc", "defect": "F on a site of O next to N on a site of O", "symbol": "F_O–N_O", "level": "(-1/-2)", "lies_on": "site 1 of O's 4 kinds (1 Hf and 2 Zr at a mean 2.11 Å in the crystal) and site 4 of O's 4 kinds (2 Hf and 2 Zr at a mean 2.19 Å in the crystal)", "method": "Every value is calculated by DFT, and not measured, in our plane-wave PAW DFT code. Each is under its method's name: the screened hybrid HSE06; DD-r²SCAN, which is r²SCAN with a share of 1/ε∞ = 0.205 of unscreened exact exchange; the middle-range hybrid HISS; or plain r²SCAN, whose gap is too narrow. The cell has 144 sites, on r²SCAN's lattice, with one mean-value k-point and smooth cutoffs centred on 510 eV (HSE06 and HISS) and 570 eV (DD-r²SCAN and r²SCAN). Each charge's start came from a search of many sites, shapes and spins in r²SCAN and HSE06, on an earlier build. HSE06 relaxed those starts. To find two states that a downhill path joins, one charge's structure is then given the other charge and relaxed. Each method relaxed both states at those spins, and followed each along the line through the minima, with closed shells kept unpolarised. Lower electronic states were searched for at both minima's structures, and not at the other points. The points take a looser SCF tolerance than the default, which moved a test's energy by under 0.2 meV. Where the carrier leaves its orbital on the defect, the difference of the two curves is extended as a straight line. Levels have Kumagai and Oba's correction (Phys. Rev. B 89, 195205), and count from that method's own band edges. The ions beyond the cell are added, as a second vibration that a point charge displaces, to the relaxation energies, Huang–Rhys factors, light, barriers and cross-sections. Cross-sections follow Alkauskas, Yan and Van de Walle (Phys. Rev. B 90, 075202), on each method's anharmonic curves. All take HSE06's electron–phonon coupling with the bands within 26 meV of the edge, uncorrected for the cell's charge, and a point charge's Sommerfeld factor at HSE06's harmonic mean mass. That analysis is by our own code. There is no spin–orbit coupling, dispersion term, vibrational entropy or narrowing of the gap by vibrations.", "lab_check": {"result": "This kind missed most of the marks that were set before it was compared with measurements. Only its levels passed. The figures are HSE06's, mostly for Si, Ge and GaN, and no gate oxide or silicon nitride was checked.", "levels": "Passed in HSE06 and DD-r²SCAN, and missed in the other two. 55 of 57 were found, and missed by 0.13 eV on average (10% of the gap), and by up to 0.67. DD-r²SCAN's missed by 0.13, HISS's by 0.18 and r²SCAN's by 0.28. Differences within a host missed by 0.14 eV, which is 90% of their mean size, though those over 0.2 eV had the right sign in 93% of pairs. The only three in oxides (Ga₂O₃ and ZnO) were all about 0.4 eV too shallow (34 to 71% of their depth). HSE06's gaps of GaN and AlN are 8% too narrow, and the other hybrids' 5 to 16% too wide. Oxides' gaps may be further off.", "relaxation_energies": "Missed. 20 were too large by 0.17 eV on average (53% of the measured mean), as an offset and not a factor, and the other hybrids' were larger still. In GaN about 0.07 eV of that comes from how the measured ones are defined. Changes within a host were good to 28%, and those over 0.1 eV had the right sign in 96% of pairs. Ten phonon energies were 37% too low, largely as they leave out the ions beyond the cell.", "light": "Missed. All 16 energies were too low, by 0.45 eV on average (17%; DD-r²SCAN's missed by 12% and HISS's by 11%) and by up to 1.3 in ZnO, though changes over 0.2 eV within a host all had the right sign. Ten widths in GaN were within 11% on average, but their order was unreliable.", "cross_sections": "Missed badly. 30 of 44 got a value. The 16 that release under three times their relaxation energy were off by a median factor of 10, and by up to 10⁵. The other 14 were off by a median factor of about 6,000, and by up to 10¹⁰ or more, nearly all too low, as were all 7 at attractive centres.", "barriers": "Missed. The cross-sections' own had a value for only 11, which missed by 0.02 eV on average, or as much as their size. Of the 16 classical barriers on the curves, 8 were under 0.1 eV, and the rest were 0.12 to 2.3 eV. So a high barrier or a small cross-section here doesn't show that the real capture is slow."}, "known_error": "A random sample, of 69 levels of 25 defects, was repeated in HSE06 in a cell about twice as large, at one k-point. In gaps over 2 eV the levels moved by 0.3% of the gap on average, the relaxation energies by 1.5% of their mean and the barriers by 5% of theirs. In narrower gaps those were 1.3%, 7% and 27%, the last mostly in a few cases. Cross-sections typically moved under twofold, but at worst by over 10⁵ (in Ge). By the later, fuller set of those repeats, about one in nine distances between the minima, and one in seven Huang–Rhys factors, moved by 10% or more. Searching 26 crossings in all coordinates changed their barriers by about 20% of their mean, and lowered 5 by over 0.1 eV. In a small cell, VASP's HSE06 repeated 172 sums of the two relaxation energies to 0.3% of their mean in the wider gaps, and to 0.5% in the narrower. In one more it ended in another electronic state, and was 55% higher. A barrier that rests on an extended curve is rough. Searching 61 defects again, with three times the random moves, found a lower state at 7 of their 183 stable charges (4%).", "definitions": "Q is the mass-weighted distance along the straight line from the higher charge's minimum (x = 0) to the lower's (x = 1). A charge's relaxation energy is its energy at the other's structure above its own minimum. Its phonon energy is from the cell's curvature along Q about that minimum, and its Huang–Rhys factor counts the phonons in its relaxation. A barrier on the curves is the least classical energy at which the two states meet, with the carrier at its band's edge. Tunnelling or a crossing off the line can make a real activation energy far lower, and a repulsive centre's field adds to it. Marcus's is (released − λ)²/4λ, for the mean relaxation energy λ, where the two are within twofold. A capture is inverted if it releases more than the final charge's relaxation energy. Light's energies are vertical ones, between the level and that band's edge. They're given where they lie in the gap and both charges keep the carrier on the defect, and don't show that it glows. A width is at half height, for a Gaussian. It takes one vibration along the line for all those in the cell, and so is narrower than they would give wherever soft and stiff ones both take part. A cross-section is for direct capture by many phonons alone, into one final structure, and is the coefficient over √(3kT/m), with the density-of-states mass. It leaves out capture through excited or hydrogen-like states, other vibrations, Auger capture and light, so a real one can be far larger. The carrier is taken to be in its band, though many oxides trap holes by themselves. A host's atom between the sites, with an empty site beside it, has sometimes just swung aside by about 1 Å, with its bonds whole. A small v is a vacancy.", "notes_with_values_in_HSE06_unless_they_name_another_method": ["In this host HSE06 traps a hole with no defect, about 0.35 eV from its band's edge. So a defect binds one only by as much as its level is deeper than that.", "Some of these results are doubtful; see the notes after them."], "band_gap_eV": {"HSE06": 5.62, "DD-r²SCAN": 6.33, "HISS": 6.49, "r²SCAN": 4.47}, "level_above_valence_band_eV": {"HSE06": 5.5, "DD-r²SCAN": 5.97, "HISS": 6.34, "r²SCAN": 4.68}, "distance_between_the_minima_u½Å": {"HSE06": 2.59, "DD-r²SCAN": 2.8, "HISS": 3.32, "r²SCAN": 2.66}, "longest_move_of_an_atom_Å": {"HSE06": 0.16, "DD-r²SCAN": 0.17, "HISS": 0.21, "r²SCAN": 0.18}, "part_of_each_relaxation_energy_from_ions_beyond_the_cell_eV": 0.29, "states": [{"charge": -1, "net_spin_μB": 1, "structure_in_HSE06": "One F lies on a 3-fold site of O, with 2 Zr at 2.16 to 2.33 Å, 1 Hf at 2.25 Å, 1 N at 2.53 Å and 4 O at 2.64 to 2.80 Å. One N lies on a 4-fold site of O, with 2 Zr at 2.09 to 2.21 Å, 2 Hf at 2.11 to 2.17 Å, 1 F at 2.53 Å and 3 O at 2.59 to 2.66 Å. Those two atoms are 2.53 Å apart.", "relaxation_energy_eV": {"HSE06": 0.95, "DD-r²SCAN": 0.99, "HISS": 1.11, "r²SCAN": 0.79}, "phonon_energy_meV": {"HSE06": 26, "DD-r²SCAN": 25, "HISS": 24, "r²SCAN": 17}, "Huang_Rhys_factor": {"HSE06": 29.0, "DD-r²SCAN": 32.0, "HISS": 38.0, "r²SCAN": 34.0}}, {"charge": -2, "net_spin_μB": 0, "structure_in_HSE06": "One F lies on a 3-fold site of O, with 2 Zr at 2.21 to 2.33 Å, 1 Hf at 2.26 Å, 1 N at 2.55 Å and 5 O at 2.57 to 2.82 Å. One N lies on a 4-fold site of O, with 2 Zr at 2.08 to 2.21 Å, 2 Hf at 2.11 to 2.18 Å, 1 F at 2.55 Å and 3 O at 2.59 to 2.65 Å. Those two atoms are 2.55 Å apart.", "relaxation_is_a_rough_one_from_an_extended_curve_in": "HSE06, HISS and r²SCAN", "relaxation_energy_eV": {"HSE06": 0.77, "DD-r²SCAN": 0.83, "HISS": 1.09, "r²SCAN": 0.6}, "phonon_energy_meV": {"HSE06": 29, "DD-r²SCAN": 30, "HISS": 30, "r²SCAN": 25}, "Huang_Rhys_factor": {"HSE06": 20.0, "DD-r²SCAN": 22.0, "HISS": 30.0, "r²SCAN": 16.0}}], "electron_capture": {"reaction": "F_O–N_O(-1) + e⁻ → F_O–N_O(-2)", "centre": "repulsive", "energy_released_eV": {"HSE06": 0.12, "DD-r²SCAN": 0.36, "HISS": 0.15, "r²SCAN": -0.21}, "barrier_on_the_curves_eV": {"DD-r²SCAN": 0.09}, "Marcus's_barrier_eV": {"HSE06": 0.16, "DD-r²SCAN": 0.08, "HISS": 0.2, "r²SCAN": 0.3}, "absorbed_light_that_frees_the_carrier_eV": {"HSE06": 1.07, "DD-r²SCAN": 1.35, "HISS": 1.26, "r²SCAN": 0.58}, "direct_multiphonon_cross_section_at_300_K_cm²": {"HSE06": 5.1e-19, "DD-r²SCAN": 1.2e-17, "HISS": 6.5e-20, "r²SCAN": 9.5e-22}, "its_range_among_the_hybrids_in_decades": 2.3, "in_HSE06": {"coupling_eV_per_u½Å": 0.03, "coupling_taken_at": "F_O–N_O(-2)", "Sommerfeld_factor_at_300_K": 0.015, "coefficient_at_300_K_cm³_per_s": 4.5e-12, "cross_section_cm²": {"150 K": 7e-21, "450 K": 3.6e-18}, "its_activation_energy_near_300_K_eV": 0.14}}, "hole_capture": {"reaction": "F_O–N_O(-2) + h⁺ → F_O–N_O(-1)", "centre": "attractive", "energy_released_eV": {"HSE06": 5.5, "DD-r²SCAN": 5.97, "HISS": 6.34, "r²SCAN": 4.68}, "barrier_on_the_curves_eV": {"HSE06": "over 2.5", "DD-r²SCAN": "over 2.5", "HISS": "over 2.5", "r²SCAN": "over 2.5"}, "Marcus's_barrier_eV": {"HSE06": "over 2.5", "DD-r²SCAN": "over 2.5", "HISS": "over 2.5", "r²SCAN": "over 2.5"}, "emitted_light_eV": {"HSE06": 4.55, "DD-r²SCAN": 4.98, "HISS": 5.23, "r²SCAN": 3.89}, "its_width_at_0_K_eV": {"HSE06": 0.5, "DD-r²SCAN": 0.5, "HISS": 0.51, "r²SCAN": 0.48}, "doubts_on_the_cross_section": "In HSE06 the capture releases over three times its relaxation energy, where one vibration gives far too little, and other routes usually take over. An attractive centre often captures much faster through its hydrogen-like states.", "direct_multiphonon_cross_section_at_300_K_cm²": {"HSE06": "under 1e-24", "DD-r²SCAN": "under 1e-24", "HISS": "under 1e-24", "r²SCAN": "under 1e-24"}, "in_HSE06": {"coupling_eV_per_u½Å": 0.0041, "coupling_taken_at": "F_O–N_O(-2)", "Sommerfeld_factor_at_300_K": 18.0}}, "agreement_between_methods": {"the_level_lies": {"in the gap's upper half": "HSE06, DD-r²SCAN and HISS", "outside the gap": "r²SCAN"}, "the_lower_barrier_on_the_curves_is": {"the electron's": "HSE06, DD-r²SCAN, HISS and r²SCAN"}, "the_electron's_capture_is": {"not inverted": "HSE06, DD-r²SCAN, HISS and r²SCAN"}, "the_hole's_capture_is": {"inverted": "HSE06, DD-r²SCAN, HISS and r²SCAN"}, "range_of_λ_among_the_hybrids_as_percent_of_its_mean": 25}, "atoms_in_HSE06": {"orbital_that_takes_the_carrier": "By Löwdin's projections at x = 0.5 and one k-point, which can make like atoms differ, it has 36% on Zr2 (mostly d), 20% on Zr4 (mostly d) and 16% on Hf3 (mostly d), and 9% on the half of the atoms that is furthest from the defect.", "bonds_and_near_distances_that_change_most_Å_from_-1_to_-2": ["O7–Zr2 2.402 → 2.567", "O9–Hf4 2.136 → 2.044", "Hf3–O10 2.138 → 2.223", "Zr4–O12 2.074 → 2.150", "Zr4–O11 2.163 → 2.226", "O8–Zr2 2.163 → 2.216"], "columns": "atom | place at x = 0, in Å from the defect's middle | move to x = 1, in Å | moments at x = 0 and 1, in μB | Bader charges likewise", "nearest_atoms": ["F1 | -0.37 1.18 0.26 | -0.01 0.03 0.02 | 0.01 0.00 | -0.83 -0.84", "N1 | 0.37 -1.18 -0.26 | 0.00 0.01 0.01 | 0.00 0.00 | -1.75 -1.75", "Zr1 | 1.49 0.03 1.02 | 0.00 0.01 0.00 | 0.00 0.00 | 2.67 2.66", "Hf1 | 1.74 -2.23 -1.48 | -0.01 0.01 0.01 | 0.00 0.00 | 2.73 2.73", "Zr2 | -1.35 2.91 1.11 | -0.12 0.00 0.06 | 0.47 0.00 | 2.42 2.20", "Hf2 | -0.86 0.00 -1.60 | -0.01 0.02 0.02 | 0.00 0.00 | 2.75 2.75", "Zr3 | -1.15 -2.21 0.96 | 0.00 0.00 0.00 | 0.00 0.00 | 2.69 2.69", "O1 | 0.20 -1.28 2.33 | 0.00 0.00 0.00 | 0.00 0.00 | -1.39 -1.39", "O2 | 0.18 -1.28 -2.86 | -0.01 0.01 0.01 | 0.00 0.00 | -1.38 -1.38", "O3 | -2.96 1.72 0.19 | 0.05 -0.10 -0.12 | 0.04 0.00 | -1.37 -1.37", "O4 | -2.27 -0.89 -0.30 | 0.01 -0.04 0.00 | 0.00 0.00 | -1.39 -1.38", "O5 | 2.26 1.76 0.25 | 0.00 0.01 0.00 | 0.00 0.00 | -1.37 -1.38", "O6 | 3.08 -0.94 -0.24 | 0.01 0.00 0.00 | 0.00 0.00 | -1.38 -1.38", "O7 | 0.39 3.81 -0.28 | 0.03 0.03 -0.03 | 0.01 0.00 | -1.39 -1.38", "O8 | 0.21 3.82 2.31 | 0.01 -0.01 -0.01 | 0.02 0.00 | -1.39 -1.40", "O9 | -2.41 4.32 2.40 | 0.08 0.13 0.05 | 0.05 0.00 | -1.42 -1.41", "Hf3 | -3.49 2.80 3.54 | 0.01 0.04 -0.08 | 0.09 0.00 | 2.72 2.53", "Hf4 | -0.84 5.17 3.58 | 0.04 0.01 0.02 | 0.03 0.00 | 2.76 2.75", "Zr4 | -3.83 5.11 1.01 | 0.01 -0.09 0.04 | 0.12 0.00 | 2.67 2.50", "O10 | -2.98 1.78 5.35 | 0.01 -0.01 -0.01 | 0.00 0.00 | -1.37 -1.37", "O11 | -5.58 6.13 0.27 | 0.00 -0.01 -0.01 | 0.00 0.00 | -1.37 -1.37", "O12 | -2.96 6.85 0.30 | 0.02 -0.02 0.01 | 0.00 0.00 | -1.37 -1.38"]}, "curves_in_HSE06": {"columns": "x | Q in u½Å | the cell's energy in eV above its own minimum, of F_O–N_O(-1) | of F_O–N_O(-2). Brackets mark a point that the curve leaves out, as one charge's electrons are changing their state there or before it, and a dash one that wasn't obtained.", "points": ["-2.21 | -5.72 | 2.626 | –", "-1.81 | -4.70 | 1.621 | –", "-1.11 | -2.87 | 0.556 | (0.887)", "-0.49 | -1.26 | 0.120 | (0.613)", "0.00 | 0.00 | 0.000 | (0.440)", "0.25 | 0.65 | 0.036 | 0.295", "0.50 | 1.30 | 0.151 | 0.148", "0.75 | 1.94 | 0.356 | 0.040", "1.00 | 2.59 | 0.660 | 0.000", "1.47 | 3.82 | 1.533 | 0.172", "1.87 | 4.85 | 2.595 | 0.621", "2.28 | 5.91 | 4.019 | 1.415", "2.70 | 6.99 | 5.844 | 2.613"]}, "host_crystal": {"primitive_cell_Å": ["0.0000 5.0511 0.0000", "-0.0077 0.0000 5.0781", "5.2654 0.0000 -0.0080"], "supercell_matrix": [[-2, 1, -1], [1, -2, -1], [-1, -2, 1]], "nearest_image_Å": 12.5, "means_over_directions_in_r²SCAN": {"optical_permittivity": 4.88, "static_permittivity": 23.6, "mean_longitudinal_optical_phonon_meV": 83}, "masses_of_one_band_and_valley_in_HSE06": {"electron": {"density_of_states": 1.8, "harmonic_mean": 1.8}, "hole": {"density_of_states": 2.5, "harmonic_mean": 1.7}}}, "notes_on_the_results": {"notes_with_values_in_HSE06_unless_they_name_another_method": ["This F_O–N_O(-2) lies 0.06 eV above the lowest that was found at that charge, and so is metastable. The level between the two charges' lowest states is at 5.43 eV from the valence band's edge.", "At the other charge's structure F_O–N_O(-2) has a lower electronic state than the one whose values are given: by 0.24 eV in DD-r²SCAN (net spin 2 μB).", "In r²SCAN the level lies outside the gap, so one of the two charges would give up its carrier to a band.", "With no defect, this host traps electrons in HSE06, and this level is little deeper than that, if at all. "]}, "run_times": ["HSE06 relaxation and search for lower electronic states in our DFT code, 4 runs (144 atoms): 31 to 50 s each on one H100.", "HSE06 in our DFT code: both charges' relaxations, the points of both curves, and the searches for lower electronic states (144 atoms): 260 s on one H100.", "HSE06 relaxation of the perfect supercell, and band edges in the primitive cell, in our DFT code (144 atoms): 24 s on one H200.", "HSE06 electron–phonon couplings with the band edges in our DFT code (144 atoms): 76 s on one H100.", "DD-r²SCAN in our DFT code: both charges' relaxations, the points of both curves, and the searches for lower electronic states (144 atoms): 407 s on one H100.", "DD-r²SCAN relaxation of the perfect supercell, and band edges in the primitive cell, in our DFT code (144 atoms): 31 s on one H200.", "HISS in our DFT code: both charges' relaxations, the points of both curves, and the searches for lower electronic states (144 atoms): 357 s on one H100.", "HISS relaxation of the perfect supercell, and band edges in the primitive cell, in our DFT code (144 atoms): 34 s on one H200.", "r²SCAN in our DFT code: both charges' relaxations, the points of both curves, and the searches for lower electronic states (144 atoms): 1,645 s on 32 vCPUs (AMD EPYC 9755).", "r²SCAN relaxation of the perfect supercell, and band edges in the primitive cell, in our DFT code (144 atoms): 30 s on 32 vCPUs (AMD EPYC)."]}